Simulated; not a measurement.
{"formula": "PdPuO4", "space_group": "P2_1/c", "property": "altermagnetism and spin splitting", "method": {"name": "r²SCAN+U (U = 1 eV on Pu)", "program": "dft", "known_error": "Its classing of a given order agreed with a second analysis for all 137 antiferromagnets in our tests, so it is as sure as the calculated order and structure."}, "notes": ["The values leave out spin–orbit coupling.", "The remaining notes are on the crystal's structure and ground state.", "The moments on plutonium are the spins alone, without the orbital moment, which opposes the spin and is usually as large or larger. The real moments on plutonium, and their order, may be quite different, or they may vanish.", "r²SCAN+U can choose the wrong magnetic order, or give one to a crystal that really has none."], "caution": "The crystal's structure or ground state is in some doubt; see the notes after the results.", "structure": {"cell": {"a": 5.804, "b": 5.108, "c": 6.041, "beta": 116.29}, "sites": [["Pd", "2a", 0, 0, 0], ["Pu", "2d", 0.5, 0, 0.5], ["O", "4e", 0.1506, 0.1842, 0.3423], ["O", "4e", 0.3457, 0.6705, 0.6445]], "relaxed_in": "r²SCAN+U (U = 1 eV on Pu)", "starting_structure": "a calculated one from the Alexandria database"}, "values": {"is_altermagnet": false, "largest_spin_moment_within_a_sphere_μB": 2.88, "best_other_order_less_best_altermagnet_meV_per_magnetic_atom": -1.1}, "ground_state": {"method": "r²SCAN+U", "program": "dft", "energy_above_hull_meV_per_atom": 164, "magnetic_order": "antiferromagnetic"}, "notes_on_the_results": {"notes": ["In the calculated order, spins are parallel out to 5.11 Å, and opposed in all of the Pu–Pu pairs at 5.81 Å and in none at 6.04 Å. The real crystal's pattern can be another.", "It isn't an altermagnet, since a translation takes one spin's atoms to the other's, which makes the two spins' bands the same at every k-point. Of the orders that were searched, the best altermagnet lies 1.1 meV per Pu higher. That compares the best order of each sort on the structure and k-points of the search's rougher runs, and so leaves out what each gains by relaxing.", "The remaining notes are on the crystal's structure and ground state.", "In its magnetic order, a distortion shifts atoms by up to 0.02 Å, which is averaged out in the structure that is given.", "The crystal has moments on Pd, which has no U, and in our tests on such compounds the gap in r²SCAN+U was typically a third of HSE06's."]}}